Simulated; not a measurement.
{"property": "adsorption energy", "adsorbate": "EtNH2", "adsorbate_name": "ethylamine", "adsorbate_formula": "C2H7N", "surface": "Ir(111), with a quarter layer of O in fcc hollows (2×2)", "series": ["Adsorption of ammonia and the primary amines, RNH2, on Ir(111), with a quarter layer of O in fcc hollows (2×2), changing the group R", "Adsorption of ethyl compounds, EtX, on Ir(111), with a quarter layer of O in fcc hollows (2×2), changing the head group X"], "definition": "The energy of the slab with one adsorbate, less those of the relaxed clean slab and the free adsorbate, so that a negative one means binding. It has no zero-point, thermal or spin–orbit term.", "method": "Plane-wave PAW DFT, with a dipole correction and Gaussian smearing of 0.2 eV, extrapolated to none. r²SCAN+rVV10 relaxed the slabs at a cutoff of 570 eV with a shifted 2×2 mesh, and their energies are single points with a shifted 3×3 mesh. rev-vdW-DF2 and vdW-DF2 each relaxed the lowest structure and its references again, with no search of its own (so a looser form may be lower in it) and with the slab scaled to its own lattice, at 510 eV (570 for vdW-DF2). The free adsorbate is in a box, at Γ with 0.01 eV of smearing, relaxed from a conformer that the learned potential OrbMol chose. The DFT code's cutoffs are the middle of a smooth edge, and its single points have its search for lower electronic states. The slab's runs have no spin.", "slab": "The slab was cut from the bulk crystal, with 4 atomic layers. The lowest 2 are held at the bulk's places. Its cell has 64 Ir and 4 O, and one adsorbate on one side, which is 0.98 per nm².", "search": "The learned potential PET-MAD with D3 and another learned potential proposed poses from 240 starts and 48 further moves. DFT took a few steps in 10 trials, and went on to relax 4. The search was for the whole molecule, and didn't look for its reactions, whose products may lie much lower. Starts were put in contact, so a barrier may lie between the gas and a structure here.", "known_errors": "This sort of face wasn't checked against measurements. On others r²SCAN+rVV10 mostly bound small adsorbates too strongly, with mean errors of 23% for atoms, radicals and CO on bare metals, 31% for other molecules there and 41% on bare conducting compounds. Against the RPA on its own structures, on Cu, Ru, Mo and TiN, r²SCAN+rVV10 bound molecules more strongly by 0.42 eV on average (44%, in 38 cases), and atoms and radicals by 0.45 eV (12%, in 17). rev-vdW-DF2 did so by 21% and 13%. In 70 random cases, two searches that were at least as thorough as this one differed by over 0.05 eV in five (by up to 1.2 eV, or about 50%), and in a sixth only one of them found a minimum with the molecule whole. So a lower structure is missed in a few per cent or more. In 25 cases, 1.3 to 2 times the area moved the energy by 0.02 eV on average (1%), and 0.19 at most. On ten metallic faces two more held layers moved CO's and O's energies by 0.06 eV on average (2%), and by 0.13 at most. ", "adsorption_energy_eV": {"r²SCAN+rVV10": -1.98, "rev-vdW-DF2": -1.77, "vdW-DF2": -1.35}, "agreement": "The 3 functionals agree on the sign. They span 0.63 eV, or 32% of r²SCAN+rVV10's value.", "log10_of_the_desorption_rate_per_s": {"about": "Only an estimate, which takes the binding energy for the barrier. Its prefactor of 1e16 per second is assumed, and could be off by two or three powers of ten. Each 0.1 eV of error in the energy is about another, and r²SCAN+rVV10 mostly binds too strongly, so the true rate is probably higher, and may lie outside the range. A reaction may come first.", "150 °C": {"r²SCAN+rVV10": -8, "range_over_the_functionals": [-8, 0]}, "300 °C": {"r²SCAN+rVV10": -1, "range_over_the_functionals": [-1, 4]}}, "in_r²SCAN+rVV10": {"geometry": {"about": "A bond here is a distance within 0.4 Å of the sum of two covalent radii, or 0.3 Å with H.", "binding": "Its N is bonded to 1 Ir of the surface. It donates 1 hydrogen bond.", "bonds_to_the_surface": {"adsorbate N (which had bonds to 1 C and 2 H) to surface Ir": {"ang": [2.14], "bond_index_ICOBI": [0.41]}}, "hydrogen_bonds_ang": [{"adsorbate N–H···O": 2.28}], "height_of_its_lowest_N_over_the_outermost_O_ang": 0.93, "its_most_changed_bonds_free_and_adsorbed_ang": {"C–N": [[1.464, 1.483]], "C–H": [[1.101, 1.09], [1.093, 1.09], [1.09, 1.092], [1.093, 1.092]]}, "angles_free_and_adsorbed_deg": {"at its bonded N": [[106.4, 109.8, 110.5], [106.3, 108.9, 108.9]]}, "largest_move_in_the_slab_but_for_H_ang": {"Ir": 0.1}, "shortest_distance_to_its_periodic_images_ang": 7.99}, "parts_of_the_energy_eV": {"straining_the_slab": 0.11, "straining_the_adsorbate": 0.04, "joining_the_two_in_those_shapes": -2.13}, "rVV10's_term_within_the_whole_eV": -0.37, "bader_charges_e": {"net_on_the_adsorbate's_atoms": 0.27, "at_its_closest_bonds_before_and_after": {"adsorbate N (which had bonds to 1 C and 2 H)": [-1.04, -1.03], "surface Ir": [-0.06, 0.13]}}, "dipole_of_the_free_adsorbate_debye": 1.26, "work_function_clean_and_covered_eV": [5.76, 4.58], "d_band_centre_of_the_clean_site_from_the_fermi_level_eV": {"Ir": -2.27}, "other_relaxed_structures": [{"binding": "Its N is bonded to 1 Ir of the surface.", "closest_bonds": ["adsorbate N (which had bonds to 1 C and 2 H) to surface Ir, 2.14 Å"], "energy_from_the_same_zero_eV": -1.97}, {"binding": "Its N is bonded to 1 Ir of the surface. It donates 1 hydrogen bond.", "closest_bonds": ["adsorbate N (which had bonds to 1 C and 2 H) to surface Ir, 2.16 Å"], "energy_from_the_same_zero_eV": -1.95}], "structure": {"about": "In Å, from the slab's nearest atom, with z along the outward normal.", "cell_ang": [[10.844, 0.0, 0.0], [-5.422, 9.391, 0.0], [0.0, 0.0, 29.0]], "adsorbate": ["C 0.32 0.23 4.50", "C 0.75 0.47 3.07", "N -0.22 -0.14 2.13", "H 0.26 -0.83 4.73", "H 1.05 0.68 5.18", "H -0.65 0.69 4.71", "H 0.81 1.53 2.83", "H 1.72 0.02 2.86", "H -0.29 -1.14 2.32", "H -1.15 0.25 2.31"], "nearest_atoms_of_the_slab": ["Ir 0.00 0.00 0.00", "O 0.00 -3.11 1.21", "O -2.69 1.56 1.20", "O 2.74 1.58 1.17", "Ir -2.73 -0.06 -0.05", "Ir -1.42 -2.33 -0.05", "Ir 1.31 2.40 -0.03", "Ir 2.73 -0.06 -0.03", "Ir 1.42 -2.32 -0.03", "Ir -1.30 2.40 -0.03"]}}, "as_the_other_functionals_relaxed_it": {"rev-vdW-DF2": {"lattice_longer_by_percent": 0.6, "binding": "Its N is bonded to 1 Ir of the surface. It donates 2 hydrogen bonds.", "bond_from_its_N_to_Ir_ang": 2.16}, "vdW-DF2": {"lattice_longer_by_percent": 4.0, "binding": "Its N is bonded to 1 Ir of the surface.", "bond_from_its_N_to_Ir_ang": 2.25}}, "orbital_levels_from_the_vacuum_eV": {"about": "An empty level within 1.2 eV of the vacuum is left out.", "r²SCAN+rVV10": {"free_adsorbate": {"highest_filled": -5.68}}}, "runs_below": "They are those on the slab with its adsorbate, and any that ran out of memory. The references' had like inputs, and are left out with their warnings. The first steps were stopped after six on purpose, which the DFT code can call a failure.", "run_times": ["relaxations with a learned potential, and not DFT (78 atoms): 31 s on one shared H100.", "search for poses with the learned potential PET-MAD-S 1.6.0 and D3 (78 atoms): 1,216 s on 16 vCPUs (AMD EPYC).", "r²SCAN+rVV10 first steps from several poses in the DFT code, 3 runs (78 atoms): 628 to 1,211 s each on 8 vCPUs (AMD EPYC).", "r²SCAN+rVV10 relaxation, 4 runs (78 atoms): 117 to 824 s each on 8 vCPUs (AMD EPYC, Intel Xeon).", "r²SCAN+rVV10 single point, 3 runs (78 atoms): 870 to 1,631 s each on 8 vCPUs (Intel Xeon).", "rev-vdW-DF2 relaxation (78 atoms): 617 s on 8 vCPUs (Intel Xeon).", "rev-vdW-DF2 single point (78 atoms): 452 s on 8 vCPUs (Intel Xeon).", "vdW-DF2 relaxation (78 atoms): 542 s on 8 vCPUs (Intel Xeon).", "vdW-DF2 single point (78 atoms): 96 s on 16 vCPUs (AMD EPYC)."]}